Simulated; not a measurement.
{"material": "amorphous Al₀.₈La₀.₂O₁.₅ on GaN", "family": "amorphous insulators on GaN and silicon carbide", "design": {"channel": "GaN", "host": "Al", "guest": "La", "share": 0.2, "nitrogen": 0}, "what": "one periodic stack of amorphous Al₀.₈La₀.₂O₁.₅ and GaN(0001), with two interfaces", "formula": "Al40Ga120La10H18N120O84", "method": "Quenched from the melt with the learned potential PET-MAD, and partly relaxed in r²SCAN with the channel's inner planes held. The barriers use this stack's line-up, HSE06 edges for the channel, and dielectric-dependent PBE0 edges for the vibrating glass. The channel is two mirrored halves, whose backs are capped with hydrogen and face each other across a gap.", "check_against_measurements": {"summary": "Barriers for holes were compared with 18 photoemission values from three groups, mostly of simple oxides on GaN. A change of insulator within one group's values was 0.63 eV off, against 1.03 eV for predicting no change, but among the metal oxides alone it was hardly better than predicting no change. Barriers for electrons failed the same check (1.6 eV off, no better than no change), and oxynitrides, the interface's own dipole and the other properties are unchecked.", "properties": {"barrier for holes": {"bar": "missed, with an error in a change of 0.63 eV, where 0.5 was allowed and predicting no change gives 1.03", "least_change_taken_as_resolved": "0.65 eV"}}, "failed": {"barrier for electrons": "an error in a change of 1.63 eV, against a bar of 0.50 and 1.60 for predicting no change"}}, "known_limit": "Against 12 measured cases on GaN and SiC, ten of this method's conduction edges were within about 0.8 eV, as often high as low. MgO's was about 3 eV too low, and that of an oxide of Al and Ti 1.5 eV too high. So a change in the barrier for electrons between insulators was no better than predicting none.", "caveats": ["By our own rule, a cell is partly crystallised if its cations' strongest Bragg peak is over half a perfect crystal's. Glassy ones have 0.15 to 0.4 of it, and some lie between.", "The hybrid's gaps of these glasses can miss those of real films by about 2 eV either way. Silica's is 9.9 eV against a measured 8.9 (Afanas'ev and Stesmans, 2000), and MgO's barriers on GaN are 2.3 eV for holes and 0.1 for electrons, against a measured 1.2 and 2.8 (Supardan and colleagues, 2019)."], "against_photoemission": "This very pair wasn't compared. In the check's Al₂O₃ on GaN, the insulator's conduction edge over the channel's valence edge is 0.13 eV above the median of 3 series of measurements (whose values span 0.8 eV), and the barrier for holes is within 0.1 eV of the median of 2 series of measurements (whose values span 0.8 eV). This design may miss by another amount.", "quench_ps": 13.8, "partly_crystallised": false, "strongest_bragg_peak_of_the_cations": 0.255, "barriers_ev": {"electrons": 2.439, "holes": 1.131}, "r2scan_gap_at_one_k_point_ev": 2.227, "largest_force_left_ev_angstrom": 0.079, "structure_from_learned_potential": {"lattice_angstrom": [[9.567, 5.524, 0.0], [-9.567, 5.524, 0.0], [0.0, 0.0, 46.315]], "sites_fractional": [["Ga", 0.0093, 0.4949, 0.6057], ["Ga", 0.1723, 0.8272, 0.6067], ["Ga", 0.0092, 0.0022, 0.6051], ["Ga", 0.1726, 0.3306, 0.605], ["Ga", 0.3505, 0.6714, 0.6109], ["Ga", 0.3352, 0.1609, 0.6017], ["Ga", 0.5009, 0.4968, 0.6054], ["Ga", 0.6778, 0.832, 0.6067], ["Ga", 0.5064, 0.0048, 0.6031], ["Ga", 0.6736, 0.3391, 0.6049], ["Ga", 0.84, 0.6658, 0.6064], ["Ga", 0.8305, 0.1614, 0.6021], ["N", 0.1779, 0.6632, 0.5937], ["N", 0.3351, 0.9931, 0.5902], ["N", 0.1711, 0.1662, 0.5902], ["N", 0.3353, 0.5024, 0.5928], ["N", 0.5112, 0.8364, 0.5936], ["N", 0.5029, 0.33, 0.591], ["N", 0.672, 0.664, 0.5924], ["N", 0.839, 0.9974, 0.5916], ["N", 0.6704, 0.1719, 0.5902], ["N", 0.8449, 0.5029, 0.5923], ["N", 0.0069, 0.8322, 0.5927], ["N", 0.0031, 0.3268, 0.5911], ["Ga", 0.169, 0.6663, 0.5509], ["Ga", 0.3328, 0.9983, 0.5488], ["Ga", 0.1665, 0.1668, 0.5487], ["Ga", 0.3333, 0.5011, 0.5504], ["Ga", 0.5008, 0.8323, 0.5505], ["Ga", 0.5006, 0.3334, 0.5492], ["Ga", 0.6675, 0.6663, 0.55], ["Ga", 0.8338, 0.9988, 0.5494], ["Ga", 0.6668, 0.1679, 0.5486], ["Ga", 0.8353, 0.5009, 0.5499], ["Ga", 0.0012, 0.8329, 0.5502], ["Ga", 0.0008, 0.3331, 0.5493], ["N", 0.0, 0.5, 0.5359], ["N", 0.1667, 0.8333, 0.5359], ["N", 0.0, 0.0, 0.5359], ["N", 0.1667, 0.3333, 0.5359], ["N", 0.3333, 0.6667, 0.5359], ["N", 0.3333, 0.1667, 0.5359], ["N", 0.5, 0.5, 0.5359], ["N", 0.6667, 0.8333, 0.5359], ["N", 0.5, 0.0, 0.5359], ["N", 0.6667, 0.3333, 0.5359], ["N", 0.8333, 0.6667, 0.5359], ["N", 0.8333, 0.1667, 0.5359], ["Ga", 0.0, 0.5, 0.4936], ["Ga", 0.1667, 0.8333, 0.4936], ["Ga", 0.0, 0.0, 0.4936], ["Ga", 0.1667, 0.3333, 0.4936], ["Ga", 0.3333, 0.6667, 0.4936], ["Ga", 0.3333, 0.1667, 0.4936], ["Ga", 0.5, 0.5, 0.4936], ["Ga", 0.6667, 0.8333, 0.4936], ["Ga", 0.5, 0.0, 0.4936], ["Ga", 0.6667, 0.3333, 0.4936], ["Ga", 0.8333, 0.6667, 0.4936], ["Ga", 0.8333, 0.1667, 0.4936], ["N", 0.1667, 0.6667, 0.4798], ["N", 0.3333, 1.0, 0.4798], ["N", 0.1667, 0.1667, 0.4798], ["N", 0.3333, 0.5, 0.4798], ["N", 0.5, 0.8333, 0.4798], ["N", 0.5, 0.3333, 0.4798], ["N", 0.6667, 0.6667, 0.4798], ["N", 0.8333, 1.0, 0.4798], ["N", 0.6667, 0.1667, 0.4798], ["N", 0.8333, 0.5, 0.4798], ["N", 0.0, 0.8333, 0.4798], ["N", 1.0, 0.3333, 0.4798], ["Ga", 0.1667, 0.6667, 0.4376], ["Ga", 0.3333, 1.0, 0.4376], ["Ga", 0.1667, 0.1667, 0.4376], ["Ga", 0.3333, 0.5, 0.4376], ["Ga", 0.5, 0.8333, 0.4376], ["Ga", 0.5, 0.3333, 0.4376], ["Ga", 0.6667, 0.6667, 0.4376], ["Ga", 0.8333, 1.0, 0.4376], ["Ga", 0.6667, 0.1667, 0.4376], ["Ga", 0.8333, 0.5, 0.4376], ["Ga", 0.0, 0.8333, 0.4376], ["Ga", 1.0, 0.3333, 0.4376], ["N", 0.0, 0.5, 0.4238], ["N", 0.1667, 0.8333, 0.4238], ["N", 0.0, 0.0, 0.4238], ["N", 0.1667, 0.3333, 0.4238], ["N", 0.3333, 0.6667, 0.4238], ["N", 0.3333, 0.1667, 0.4238], ["N", 0.5, 0.5, 0.4238], ["N", 0.6667, 0.8333, 0.4238], ["N", 0.5, 0.0, 0.4238], ["N", 0.6667, 0.3333, 0.4238], ["N", 0.8333, 0.6667, 0.4238], ["N", 0.8333, 0.1667, 0.4238], ["Ga", 0.0, 0.5, 0.3815], ["Ga", 0.1667, 0.8333, 0.3815], ["Ga", 0.0, 0.0, 0.3815], ["Ga", 0.1667, 0.3333, 0.3815], ["Ga", 0.3333, 0.6667, 0.3815], ["Ga", 0.3333, 0.1667, 0.3815], ["Ga", 0.5, 0.5, 0.3815], ["Ga", 0.6667, 0.8333, 0.3815], ["Ga", 0.5, 0.0, 0.3815], ["Ga", 0.6667, 0.3333, 0.3815], ["Ga", 0.8333, 0.6667, 0.3815], ["Ga", 0.8333, 0.1667, 0.3815], ["N", 0.1667, 0.6667, 0.3677], ["N", 0.3333, 1.0, 0.3677], ["N", 0.1667, 0.1667, 0.3677], ["N", 0.3333, 0.5, 0.3677], ["N", 0.5, 0.8333, 0.3677], ["N", 0.5, 0.3333, 0.3677], ["N", 0.6667, 0.6667, 0.3677], ["N", 0.8333, 1.0, 0.3677], ["N", 0.6667, 0.1667, 0.3677], ["N", 0.8333, 0.5, 0.3677], ["N", 0.0, 0.8333, 0.3677], ["N", 1.0, 0.3333, 0.3677], ["H", 0.3333, 1.0, 0.3457], ["H", 0.1667, 0.1667, 0.3457], ["H", 0.3333, 0.5, 0.3457], ["H", 0.5, 0.8333, 0.3457], ["H", 0.6667, 0.6667, 0.3457], ["H", 0.6667, 0.1667, 0.3457], ["H", 0.8333, 0.5, 0.3457], ["H", 0.0, 0.8333, 0.3457], ["H", 1.0, 0.3333, 0.3457], ["Ga", 0.9967, 0.4956, 0.0006], ["Ga", 0.1648, 0.8271, 0.999], ["Ga", 0.0028, 0.0029, 0.9998], ["Ga", 0.1639, 0.3314, 0.0016], ["Ga", 0.3295, 0.6629, 0.9992], ["Ga", 0.3313, 0.1662, 0.0022], ["Ga", 0.5019, 0.5006, 0.0032], ["Ga", 0.6631, 0.8317, 0.9984], ["Ga", 0.501, 0.9993, 0.0008], ["Ga", 0.6668, 0.3328, 0.0027], ["Ga", 0.8284, 0.6676, 0.0013], ["Ga", 0.8361, 0.1685, 0.0012], ["N", 0.1639, 0.663, 0.0141], ["N", 0.331, 0.9972, 0.0128], ["N", 0.1674, 0.168, 0.0153], ["N", 0.3325, 0.4983, 0.0138], ["N", 0.4963, 0.8304, 0.0132], ["N", 0.4994, 0.3315, 0.0153], ["N", 0.6636, 0.6695, 0.0155], ["N", 0.8315, 0.9979, 0.0127], ["N", 0.6673, 0.1658, 0.0149], ["N", 0.8326, 0.5009, 0.0139], ["N", 0.0014, 0.8334, 0.0132], ["N", 0.9999, 0.3329, 0.0153], ["Ga", 0.1667, 0.6665, 0.056], ["Ga", 0.3328, 0.999, 0.0558], ["Ga", 0.1665, 0.1668, 0.0568], ["Ga", 0.3329, 0.5002, 0.0562], ["Ga", 0.4998, 0.8324, 0.0556], ["Ga", 0.4999, 0.3331, 0.0571], ["Ga", 0.6667, 0.6679, 0.0568], ["Ga", 0.8329, 0.9991, 0.0555], ["Ga", 0.6669, 0.1663, 0.0567], ["Ga", 0.8339, 0.5006, 0.0563], ["Ga", 0.0009, 0.8337, 0.0556], ["Ga", 1.0, 0.3334, 0.0568], ["N", 0.0, 0.5, 0.0699], ["N", 0.1667, 0.8333, 0.0699], ["N", 0.0, 0.0, 0.0699], ["N", 0.1667, 0.3333, 0.0699], ["N", 0.3333, 0.6667, 0.0699], ["N", 0.3333, 0.1667, 0.0699], ["N", 0.5, 0.5, 0.0699], ["N", 0.6667, 0.8333, 0.0699], ["N", 0.5, 0.0, 0.0699], ["N", 0.6667, 0.3333, 0.0699], ["N", 0.8333, 0.6667, 0.0699], ["N", 0.8333, 0.1667, 0.0699], ["Ga", 0.0, 0.5, 0.1122], ["Ga", 0.1667, 0.8333, 0.1122], ["Ga", 0.0, 0.0, 0.1122], ["Ga", 0.1667, 0.3333, 0.1122], ["Ga", 0.3333, 0.6667, 0.1122], ["Ga", 0.3333, 0.1667, 0.1122], ["Ga", 0.5, 0.5, 0.1122], ["Ga", 0.6667, 0.8333, 0.1122], ["Ga", 0.5, 0.0, 0.1122], ["Ga", 0.6667, 0.3333, 0.1122], ["Ga", 0.8333, 0.6667, 0.1122], ["Ga", 0.8333, 0.1667, 0.1122], ["N", 0.1667, 0.6667, 0.126], ["N", 0.3333, 1.0, 0.126], ["N", 0.1667, 0.1667, 0.126], ["N", 0.3333, 0.5, 0.126], ["N", 0.5, 0.8333, 0.126], ["N", 0.5, 0.3333, 0.126], ["N", 0.6667, 0.6667, 0.126], ["N", 0.8333, 1.0, 0.126], ["N", 0.6667, 0.1667, 0.126], ["N", 0.8333, 0.5, 0.126], ["N", 0.0, 0.8333, 0.126], ["N", 1.0, 0.3333, 0.126], ["Ga", 0.1667, 0.6667, 0.1682], ["Ga", 0.3333, 1.0, 0.1682], ["Ga", 0.1667, 0.1667, 0.1682], ["Ga", 0.3333, 0.5, 0.1682], ["Ga", 0.5, 0.8333, 0.1682], ["Ga", 0.5, 0.3333, 0.1682], ["Ga", 0.6667, 0.6667, 0.1682], ["Ga", 0.8333, 1.0, 0.1682], ["Ga", 0.6667, 0.1667, 0.1682], ["Ga", 0.8333, 0.5, 0.1682], ["Ga", 0.0, 0.8333, 0.1682], ["Ga", 1.0, 0.3333, 0.1682], ["N", 0.0, 0.5, 0.1821], ["N", 0.1667, 0.8333, 0.1821], ["N", 0.0, 0.0, 0.1821], ["N", 0.1667, 0.3333, 0.1821], ["N", 0.3333, 0.6667, 0.1821], ["N", 0.3333, 0.1667, 0.1821], ["N", 0.5, 0.5, 0.1821], ["N", 0.6667, 0.8333, 0.1821], ["N", 0.5, 0.0, 0.1821], ["N", 0.6667, 0.3333, 0.1821], ["N", 0.8333, 0.6667, 0.1821], ["N", 0.8333, 0.1667, 0.1821], ["Ga", 0.0, 0.5, 0.2243], ["Ga", 0.1667, 0.8333, 0.2243], ["Ga", 0.0, 0.0, 0.2243], ["Ga", 0.1667, 0.3333, 0.2243], ["Ga", 0.3333, 0.6667, 0.2243], ["Ga", 0.3333, 0.1667, 0.2243], ["Ga", 0.5, 0.5, 0.2243], ["Ga", 0.6667, 0.8333, 0.2243], ["Ga", 0.5, 0.0, 0.2243], ["Ga", 0.6667, 0.3333, 0.2243], ["Ga", 0.8333, 0.6667, 0.2243], ["Ga", 0.8333, 0.1667, 0.2243], ["N", 0.1667, 0.6667, 0.2381], ["N", 0.3333, 1.0, 0.2381], ["N", 0.1667, 0.1667, 0.2381], ["N", 0.3333, 0.5, 0.2381], ["N", 0.5, 0.8333, 0.2381], ["N", 0.5, 0.3333, 0.2381], ["N", 0.6667, 0.6667, 0.2381], ["N", 0.8333, 1.0, 0.2381], ["N", 0.6667, 0.1667, 0.2381], ["N", 0.8333, 0.5, 0.2381], ["N", 0.0, 0.8333, 0.2381], ["N", 1.0, 0.3333, 0.2381], ["H", 0.3333, 1.0, 0.2602], ["H", 0.1667, 0.1667, 0.2602], ["H", 0.3333, 0.5, 0.2602], ["H", 0.5, 0.8333, 0.2602], ["H", 0.6667, 0.6667, 0.2602], ["H", 0.6667, 0.1667, 0.2602], ["H", 0.8333, 0.5, 0.2602], ["H", 0.0, 0.8333, 0.2602], ["H", 1.0, 0.3333, 0.2602], ["O", 0.0755, 0.0914, 0.8509], ["O", 0.0221, 0.6477, 0.7594], ["O", 0.974, 0.8657, 0.881], ["O", 0.369, 0.2695, 0.6824], ["O", 0.4739, 0.5065, 0.8701], ["O", 0.9314, 0.5643, 0.6936], ["Al", 0.8758, 0.8471, 0.6614], ["O", 0.6418, 0.3102, 0.9621], ["O", 0.771, 0.5614, 0.8554], ["O", 0.8551, 0.683, 0.6476], ["Al", 0.5795, 0.0217, 0.7707], ["O", 0.3306, 0.7649, 0.7193], ["O", 0.0151, 0.1181, 0.7951], ["O", 0.666, 0.231, 0.6893], ["Al", 0.3647, 0.5033, 0.8429], ["Al", 0.6992, 0.5548, 0.7716], ["Al", 0.4109, 0.3605, 0.8923], ["O", 0.0226, 0.3618, 0.7874], ["Al", 0.6422, 0.6503, 0.9429], ["O", 0.0221, 0.459, 0.6445], ["O", 0.5227, 0.4921, 0.9631], ["O", 0.8388, 0.2069, 0.9619], ["Al", 0.6248, 0.2404, 0.7246], ["O", 0.212, 0.8258, 0.6459], ["O", 0.0387, 0.6562, 0.9122], ["Al", 0.1506, 0.0262, 0.8778], ["O", 0.3404, 0.3574, 0.8215], ["Al", 0.1345, 0.6278, 0.9413], ["O", 0.6763, 0.1667, 0.9116], ["O", 0.611, 0.7175, 0.7034], ["O", 0.494, 0.8459, 0.7792], ["O", 0.7373, 0.6539, 0.9109], ["Al", 0.5534, 0.8223, 0.9246], ["O", 0.3568, 0.0087, 0.6939], ["O", 0.6425, 0.4852, 0.6893], ["O", 0.9307, 0.4515, 0.8595], ["O", 0.7804, 0.3531, 0.808], ["La", 0.9907, 0.2826, 0.8432], ["O", 0.208, 0.493, 0.8519], ["O", 0.9985, 0.4804, 0.9607], ["O", 0.2961, 0.6332, 0.9601], ["Al", 0.6756, 0.1756, 0.9491], ["Al", 0.5952, 0.2711, 0.8037], ["O", 0.0556, 0.4779, 0.7301], ["O", 0.4985, 0.8381, 0.8419], ["Al", 0.0941, 0.045, 0.8168], ["O", 0.1307, 0.2749, 0.6441], ["O", 0.5793, 0.9402, 0.6835], ["Al", 0.7946, 0.5257, 0.6698], ["La", 0.788, 0.4642, 0.8963], ["Al", 0.7943, 0.1053, 0.8989], ["O", 0.4269, 0.8557, 0.9092], ["O", 0.7781, 0.1238, 0.8615], ["O", 0.9603, 0.226, 0.9106], ["O", 0.993, 0.8825, 0.8007], ["Al", 0.4357, 0.4661, 0.7892], ["Al", 0.4546, 0.9329, 0.7092], ["O", 0.4894, 0.1075, 0.7852], ["O", 0.2916, 0.1128, 0.6405], ["O", 0.6791, 0.3849, 0.6437], ["O", 0.4762, 0.2567, 0.7312], ["La", 0.7485, 0.7561, 0.8644], ["Al", 0.98, 0.2875, 0.6555], ["Al", 0.2981, 0.026, 0.7775], ["Al", 0.5505, 0.7937, 0.8095], ["Al", 0.3694, 0.2283, 0.8362], ["Al", 0.0248, 0.7401, 0.7914], ["O", 0.3049, 0.3529, 0.9221], ["O", 0.1462, 0.0908, 0.6973], ["Al", 0.0114, 0.3368, 0.9409], ["O", 0.0414, 0.0323, 0.9617], ["O", 0.527, 0.2266, 0.8384], ["O", 0.4018, 0.6966, 0.651], ["O", 0.7531, 0.1221, 0.7801], ["O", 0.5632, 0.591, 0.7631], ["Al", 0.183, 0.1602, 0.6619], ["O", 0.5371, 0.3398, 0.912], ["O", 0.8095, 0.1624, 0.6423], ["O", 0.2835, 0.3992, 0.7672], ["O", 0.5594, 0.0566, 0.7348], ["O", 0.4871, 0.6382, 0.9221], ["Al", 0.1063, 0.2728, 0.7732], ["Al", 0.8708, 0.9352, 0.7866], ["Al", 0.03, 0.0231, 0.7268], ["O", 0.8293, 0.6134, 0.7977], ["O", 0.9526, 0.2475, 0.6907], ["O", 0.7115, 0.8309, 0.6474], ["Al", 0.077, 0.34, 0.7157], ["O", 0.7783, 0.3581, 0.7469], ["Al", 0.5034, 0.3367, 0.9486], ["O", 0.244, 0.4552, 0.7012], ["O", 0.0136, 0.9979, 0.6454], ["O", 0.6399, 0.8057, 0.9586], ["O", 0.1691, 0.8003, 0.9587], ["Al", 0.7687, 0.7572, 0.7233], ["O", 0.786, 0.6147, 0.7379], ["O", 0.5612, 0.3977, 0.7893], ["O", 0.0533, 0.197, 0.7388], ["O", 0.4731, 0.4702, 0.6432], ["O", 0.2196, 0.8483, 0.7841], ["O", 0.4518, 0.6093, 0.8124], ["La", 0.3406, 0.986, 0.9267], ["La", 0.529, 0.0242, 0.8628], ["Al", 0.8651, 0.5252, 0.8284], ["O", 0.5285, 0.0212, 0.9613], ["Al", 0.5649, 0.7783, 0.6713], ["O", 0.0467, 0.6572, 0.8231], ["Al", 0.3128, 0.5159, 0.9328], ["O", 0.5094, 0.0532, 0.642], ["O", 0.1404, 0.3131, 0.9614], ["Al", 0.3189, 0.1347, 0.7125], ["La", 0.2371, 0.6568, 0.764], ["O", 0.1706, 0.0624, 0.9159], ["O", 0.1542, 0.4982, 0.9191], ["La", 0.177, 0.6201, 0.6814], ["O", 0.7991, 0.6775, 0.9633], ["Al", 0.9159, 0.5334, 0.7317], ["Al", 0.1812, 0.1848, 0.9425], ["La", 0.1591, 0.6684, 0.8666], ["Al", 0.8473, 0.3034, 0.7773], ["O", 0.7311, 0.854, 0.8102], ["Al", 0.5269, 0.3736, 0.6628], ["O", 0.2679, 0.0975, 0.81], ["O", 0.2102, 0.0492, 0.7462], ["La", 0.9686, 0.826, 0.9298], ["O", 0.7075, 0.9225, 0.9043], ["O", 0.3185, 0.2064, 0.8721], ["O", 0.2619, 0.9406, 0.877], ["O", 0.9018, 0.8667, 0.6988], ["Al", 0.338, 0.9947, 0.6559], ["O", 0.3413, 0.1937, 0.9614], ["Al", 0.6607, 0.1099, 0.6656], ["La", 0.4494, 0.4751, 0.7177], ["O", 0.8695, 0.9058, 0.7492]]}, "structure_after_r2scan": {"lattice_angstrom": [[9.567, 5.524, 0.0], [-9.567, 5.524, 0.0], [0.0, 0.0, 46.315]], "sites_fractional": [["Ga", 0.0065, 0.4968, 0.6057], ["Ga", 0.1701, 0.8294, 0.6066], ["Ga", 0.0065, 0.0034, 0.6052], ["Ga", 0.1694, 0.3325, 0.6052], ["Ga", 0.3473, 0.6729, 0.611], ["Ga", 0.3324, 0.1635, 0.6018], ["Ga", 0.4971, 0.4974, 0.6049], ["Ga", 0.674, 0.8338, 0.6069], ["Ga", 0.5034, 0.007, 0.6033], ["Ga", 0.6702, 0.341, 0.6053], ["Ga", 0.8369, 0.6679, 0.6066], ["Ga", 0.8277, 0.163, 0.6026], ["N", 0.1753, 0.6651, 0.5936], ["N", 0.3326, 0.9956, 0.5902], ["N", 0.1682, 0.1681, 0.5902], ["N", 0.3317, 0.504, 0.5924], ["N", 0.5085, 0.8386, 0.5936], ["N", 0.5006, 0.3312, 0.5907], ["N", 0.669, 0.6658, 0.5925], ["N", 0.8363, 0.999, 0.5918], ["N", 0.668, 0.1738, 0.5903], ["N", 0.8421, 0.5048, 0.5924], ["N", 0.0044, 0.8335, 0.5926], ["N", 0.9999, 0.3283, 0.5911], ["Ga", 0.1689, 0.6666, 0.551], ["Ga", 0.3326, 0.9987, 0.5489], ["Ga", 0.1662, 0.1671, 0.5489], ["Ga", 0.3325, 0.5013, 0.5504], ["Ga", 0.5005, 0.8328, 0.5506], ["Ga", 0.5004, 0.3333, 0.5492], ["Ga", 0.6672, 0.6667, 0.5502], ["Ga", 0.8335, 0.9992, 0.5497], ["Ga", 0.6665, 0.1681, 0.5489], ["Ga", 0.835, 0.5011, 0.5501], ["Ga", 0.0009, 0.8331, 0.5503], ["Ga", 0.0005, 0.3331, 0.5495], ["N", 0.0, 0.5, 0.5359], ["N", 0.1667, 0.8333, 0.5359], ["N", 0.0, 0.0, 0.5359], ["N", 0.1667, 0.3333, 0.5359], ["N", 0.3333, 0.6667, 0.5359], ["N", 0.3333, 0.1667, 0.5359], ["N", 0.5, 0.5, 0.5359], ["N", 0.6667, 0.8333, 0.5359], ["N", 0.5, 0.0, 0.5359], ["N", 0.6667, 0.3333, 0.5359], ["N", 0.8333, 0.6667, 0.5359], ["N", 0.8333, 0.1667, 0.5359], ["Ga", 0.0, 0.5, 0.4936], ["Ga", 0.1667, 0.8333, 0.4936], ["Ga", 0.0, 0.0, 0.4936], ["Ga", 0.1667, 0.3333, 0.4936], ["Ga", 0.3333, 0.6667, 0.4936], ["Ga", 0.3333, 0.1667, 0.4936], ["Ga", 0.5, 0.5, 0.4936], ["Ga", 0.6667, 0.8333, 0.4936], ["Ga", 0.5, 0.0, 0.4936], ["Ga", 0.6667, 0.3333, 0.4936], ["Ga", 0.8333, 0.6667, 0.4936], ["Ga", 0.8333, 0.1667, 0.4936], ["N", 0.1667, 0.6667, 0.4798], ["N", 0.3333, 1.0, 0.4798], ["N", 0.1667, 0.1667, 0.4798], ["N", 0.3333, 0.5, 0.4798], ["N", 0.5, 0.8333, 0.4798], ["N", 0.5, 0.3333, 0.4798], ["N", 0.6667, 0.6667, 0.4798], ["N", 0.8333, 1.0, 0.4798], ["N", 0.6667, 0.1667, 0.4798], ["N", 0.8333, 0.5, 0.4798], ["N", 0.0, 0.8333, 0.4798], ["N", 1.0, 0.3333, 0.4798], ["Ga", 0.1667, 0.6667, 0.4376], ["Ga", 0.3333, 1.0, 0.4376], ["Ga", 0.1667, 0.1667, 0.4376], ["Ga", 0.3333, 0.5, 0.4376], ["Ga", 0.5, 0.8333, 0.4376], ["Ga", 0.5, 0.3333, 0.4376], ["Ga", 0.6667, 0.6667, 0.4376], ["Ga", 0.8333, 1.0, 0.4376], ["Ga", 0.6667, 0.1667, 0.4376], ["Ga", 0.8333, 0.5, 0.4376], ["Ga", 0.0, 0.8333, 0.4376], ["Ga", 1.0, 0.3333, 0.4376], ["N", 0.0, 0.5, 0.4238], ["N", 0.1667, 0.8333, 0.4238], ["N", 0.0, 0.0, 0.4238], ["N", 0.1667, 0.3333, 0.4238], ["N", 0.3333, 0.6667, 0.4238], ["N", 0.3333, 0.1667, 0.4238], ["N", 0.5, 0.5, 0.4238], ["N", 0.6667, 0.8333, 0.4238], ["N", 0.5, 0.0, 0.4238], ["N", 0.6667, 0.3333, 0.4238], ["N", 0.8333, 0.6667, 0.4238], ["N", 0.8333, 0.1667, 0.4238], ["Ga", 0.0, 0.5, 0.3815], ["Ga", 0.1667, 0.8333, 0.3815], ["Ga", 0.0, 0.0, 0.3815], ["Ga", 0.1667, 0.3333, 0.3815], ["Ga", 0.3333, 0.6667, 0.3815], ["Ga", 0.3333, 0.1667, 0.3815], ["Ga", 0.5, 0.5, 0.3815], ["Ga", 0.6667, 0.8333, 0.3815], ["Ga", 0.5, 0.0, 0.3815], ["Ga", 0.6667, 0.3333, 0.3815], ["Ga", 0.8333, 0.6667, 0.3815], ["Ga", 0.8333, 0.1667, 0.3815], ["N", 0.1667, 0.6667, 0.3677], ["N", 0.3333, 1.0, 0.3677], ["N", 0.1667, 0.1667, 0.3677], ["N", 0.3333, 0.5, 0.3677], ["N", 0.5, 0.8333, 0.3677], ["N", 0.5, 0.3333, 0.3677], ["N", 0.6667, 0.6667, 0.3677], ["N", 0.8333, 1.0, 0.3677], ["N", 0.6667, 0.1667, 0.3677], ["N", 0.8333, 0.5, 0.3677], ["N", 0.0, 0.8333, 0.3677], ["N", 1.0, 0.3333, 0.3677], ["H", 0.3333, 1.0, 0.3457], ["H", 0.1667, 0.1667, 0.3457], ["H", 0.3333, 0.5, 0.3457], ["H", 0.5, 0.8333, 0.3457], ["H", 0.6667, 0.6667, 0.3457], ["H", 0.6667, 0.1667, 0.3457], ["H", 0.8333, 0.5, 0.3457], ["H", 0.0, 0.8333, 0.3457], ["H", 1.0, 0.3333, 0.3457], ["Ga", 0.9949, 0.4966, 0.0002], ["Ga", 0.1628, 0.8273, 0.9989], ["Ga", 0.0015, 0.0029, 0.9998], ["Ga", 0.1606, 0.3311, 0.0011], ["Ga", 0.3276, 0.6633, 0.9991], ["Ga", 0.3299, 0.1673, 0.002], ["Ga", 0.5007, 0.5019, 0.0029], ["Ga", 0.6617, 0.8329, 0.9981], ["Ga", 0.4993, 0.9997, 0.0006], ["Ga", 0.6647, 0.3336, 0.0022], ["Ga", 0.8267, 0.6689, 0.0007], ["Ga", 0.8341, 0.1696, 0.0004], ["N", 0.1622, 0.6632, 0.0141], ["N", 0.3296, 0.9981, 0.0128], ["N", 0.1662, 0.169, 0.0152], ["N", 0.3302, 0.498, 0.0135], ["N", 0.4949, 0.8309, 0.0132], ["N", 0.4982, 0.3328, 0.0152], ["N", 0.6623, 0.6706, 0.0154], ["N", 0.8304, 0.9995, 0.0124], ["N", 0.6658, 0.1669, 0.0147], ["N", 0.8307, 0.5017, 0.0136], ["N", 0.9998, 0.8336, 0.0133], ["N", 0.9976, 0.3337, 0.015], ["Ga", 0.1662, 0.6664, 0.0558], ["Ga", 0.3325, 0.9991, 0.0557], ["Ga", 0.1663, 0.167, 0.0566], ["Ga", 0.3325, 0.4999, 0.0559], ["Ga", 0.4996, 0.8325, 0.0555], ["Ga", 0.4998, 0.3332, 0.0569], ["Ga", 0.6666, 0.6681, 0.0566], ["Ga", 0.8326, 0.9995, 0.0553], ["Ga", 0.6668, 0.1665, 0.0564], ["Ga", 0.8336, 0.5008, 0.056], ["Ga", 0.0005, 0.8336, 0.0555], ["Ga", 0.9997, 0.3335, 0.0565], ["N", 0.0, 0.5, 0.0699], ["N", 0.1667, 0.8333, 0.0699], ["N", 0.0, 0.0, 0.0699], ["N", 0.1667, 0.3333, 0.0699], ["N", 0.3333, 0.6667, 0.0699], ["N", 0.3333, 0.1667, 0.0699], ["N", 0.5, 0.5, 0.0699], ["N", 0.6667, 0.8333, 0.0699], ["N", 0.5, 0.0, 0.0699], ["N", 0.6667, 0.3333, 0.0699], ["N", 0.8333, 0.6667, 0.0699], ["N", 0.8333, 0.1667, 0.0699], ["Ga", 0.0, 0.5, 0.1122], ["Ga", 0.1667, 0.8333, 0.1122], ["Ga", 0.0, 0.0, 0.1122], ["Ga", 0.1667, 0.3333, 0.1122], ["Ga", 0.3333, 0.6667, 0.1122], ["Ga", 0.3333, 0.1667, 0.1122], ["Ga", 0.5, 0.5, 0.1122], ["Ga", 0.6667, 0.8333, 0.1122], ["Ga", 0.5, 0.0, 0.1122], ["Ga", 0.6667, 0.3333, 0.1122], ["Ga", 0.8333, 0.6667, 0.1122], ["Ga", 0.8333, 0.1667, 0.1122], ["N", 0.1667, 0.6667, 0.126], ["N", 0.3333, 1.0, 0.126], ["N", 0.1667, 0.1667, 0.126], ["N", 0.3333, 0.5, 0.126], ["N", 0.5, 0.8333, 0.126], ["N", 0.5, 0.3333, 0.126], ["N", 0.6667, 0.6667, 0.126], ["N", 0.8333, 1.0, 0.126], ["N", 0.6667, 0.1667, 0.126], ["N", 0.8333, 0.5, 0.126], ["N", 0.0, 0.8333, 0.126], ["N", 1.0, 0.3333, 0.126], ["Ga", 0.1667, 0.6667, 0.1682], ["Ga", 0.3333, 1.0, 0.1682], ["Ga", 0.1667, 0.1667, 0.1682], ["Ga", 0.3333, 0.5, 0.1682], ["Ga", 0.5, 0.8333, 0.1682], ["Ga", 0.5, 0.3333, 0.1682], ["Ga", 0.6667, 0.6667, 0.1682], ["Ga", 0.8333, 1.0, 0.1682], ["Ga", 0.6667, 0.1667, 0.1682], ["Ga", 0.8333, 0.5, 0.1682], ["Ga", 0.0, 0.8333, 0.1682], ["Ga", 1.0, 0.3333, 0.1682], ["N", 0.0, 0.5, 0.1821], ["N", 0.1667, 0.8333, 0.1821], ["N", 0.0, 0.0, 0.1821], ["N", 0.1667, 0.3333, 0.1821], ["N", 0.3333, 0.6667, 0.1821], ["N", 0.3333, 0.1667, 0.1821], ["N", 0.5, 0.5, 0.1821], ["N", 0.6667, 0.8333, 0.1821], ["N", 0.5, 0.0, 0.1821], ["N", 0.6667, 0.3333, 0.1821], ["N", 0.8333, 0.6667, 0.1821], ["N", 0.8333, 0.1667, 0.1821], ["Ga", 0.0, 0.5, 0.2243], ["Ga", 0.1667, 0.8333, 0.2243], ["Ga", 0.0, 0.0, 0.2243], ["Ga", 0.1667, 0.3333, 0.2243], ["Ga", 0.3333, 0.6667, 0.2243], ["Ga", 0.3333, 0.1667, 0.2243], ["Ga", 0.5, 0.5, 0.2243], ["Ga", 0.6667, 0.8333, 0.2243], ["Ga", 0.5, 0.0, 0.2243], ["Ga", 0.6667, 0.3333, 0.2243], ["Ga", 0.8333, 0.6667, 0.2243], ["Ga", 0.8333, 0.1667, 0.2243], ["N", 0.1667, 0.6667, 0.2381], ["N", 0.3333, 1.0, 0.2381], ["N", 0.1667, 0.1667, 0.2381], ["N", 0.3333, 0.5, 0.2381], ["N", 0.5, 0.8333, 0.2381], ["N", 0.5, 0.3333, 0.2381], ["N", 0.6667, 0.6667, 0.2381], ["N", 0.8333, 1.0, 0.2381], ["N", 0.6667, 0.1667, 0.2381], ["N", 0.8333, 0.5, 0.2381], ["N", 0.0, 0.8333, 0.2381], ["N", 1.0, 0.3333, 0.2381], ["H", 0.3333, 1.0, 0.2602], ["H", 0.1667, 0.1667, 0.2602], ["H", 0.3333, 0.5, 0.2602], ["H", 0.5, 0.8333, 0.2602], ["H", 0.6667, 0.6667, 0.2602], ["H", 0.6667, 0.1667, 0.2602], ["H", 0.8333, 0.5, 0.2602], ["H", 0.0, 0.8333, 0.2602], ["H", 1.0, 0.3333, 0.2602], ["O", 0.0657, 0.0994, 0.8513], ["O", 0.0065, 0.6559, 0.7595], ["O", 0.9722, 0.8705, 0.8799], ["O", 0.3576, 0.2736, 0.6826], ["O", 0.4652, 0.5138, 0.8702], ["O", 0.9179, 0.5705, 0.6939], ["Al", 0.8684, 0.8532, 0.6618], ["O", 0.6363, 0.3112, 0.9617], ["O", 0.76, 0.5647, 0.8555], ["O", 0.8478, 0.6898, 0.6474], ["Al", 0.5659, 0.0297, 0.7709], ["O", 0.3211, 0.7714, 0.7194], ["O", 0.0019, 0.1308, 0.7958], ["O", 0.6529, 0.2384, 0.689], ["Al", 0.3564, 0.5139, 0.8435], ["Al", 0.6861, 0.5687, 0.7721], ["Al", 0.4068, 0.3679, 0.8923], ["O", 0.0092, 0.3731, 0.7874], ["Al", 0.6402, 0.6551, 0.9426], ["O", 0.0186, 0.4637, 0.6444], ["O", 0.5222, 0.4962, 0.9629], ["O", 0.8332, 0.2077, 0.9612], ["Al", 0.6137, 0.2469, 0.7246], ["O", 0.2097, 0.8318, 0.6457], ["O", 0.0413, 0.6639, 0.9116], ["Al", 0.1455, 0.036, 0.8774], ["O", 0.3242, 0.3683, 0.8212], ["Al", 0.1317, 0.6299, 0.9408], ["O", 0.6623, 0.1665, 0.9113], ["O", 0.6005, 0.7272, 0.7037], ["O", 0.4786, 0.8531, 0.7788], ["O", 0.7346, 0.6603, 0.9106], ["Al", 0.5478, 0.8262, 0.9245], ["O", 0.3467, 0.0141, 0.694], ["O", 0.6289, 0.495, 0.6885], ["O", 0.9204, 0.4583, 0.8583], ["O", 0.7647, 0.3631, 0.8071], ["La", 0.9857, 0.2918, 0.845], ["O", 0.2008, 0.5065, 0.8518], ["O", 0.9947, 0.4827, 0.9602], ["O", 0.2928, 0.6334, 0.9602], ["Al", 0.6696, 0.1767, 0.9487], ["Al", 0.5807, 0.2831, 0.8026], ["O", 0.0457, 0.4888, 0.7296], ["O", 0.4618, 0.8445, 0.8404], ["Al", 0.0792, 0.0537, 0.8168], ["O", 0.1207, 0.2755, 0.644], ["O", 0.5701, 0.9481, 0.6835], ["Al", 0.7822, 0.5336, 0.6701], ["La", 0.7868, 0.4711, 0.896], ["Al", 0.7806, 0.108, 0.8979], ["O", 0.4157, 0.8529, 0.9095], ["O", 0.7647, 0.1286, 0.8607], ["O", 0.9466, 0.2354, 0.9086], ["O", 0.9752, 0.8925, 0.8005], ["Al", 0.4233, 0.4808, 0.7893], ["Al", 0.4454, 0.9393, 0.7095], ["O", 0.4764, 0.1177, 0.7845], ["O", 0.2857, 0.1176, 0.6405], ["O", 0.6709, 0.3937, 0.6434], ["O", 0.4654, 0.2631, 0.7309], ["La", 0.7428, 0.7605, 0.8638], ["Al", 0.974, 0.2927, 0.6561], ["Al", 0.2853, 0.0365, 0.7775], ["Al", 0.5333, 0.8049, 0.81], ["Al", 0.3546, 0.2396, 0.8355], ["Al", 0.0096, 0.7507, 0.7913], ["O", 0.3038, 0.3583, 0.923], ["O", 0.134, 0.0963, 0.6974], ["Al", 0.0068, 0.3389, 0.94], ["O", 0.043, 0.0305, 0.9619], ["O", 0.5123, 0.2381, 0.8373], ["O", 0.3975, 0.7029, 0.6507], ["O", 0.7398, 0.1283, 0.7803], ["O", 0.551, 0.606, 0.7633], ["Al", 0.1765, 0.1648, 0.6622], ["O", 0.533, 0.3446, 0.9113], ["O", 0.8029, 0.1688, 0.6425], ["O", 0.2704, 0.4178, 0.7675], ["O", 0.5502, 0.0642, 0.7348], ["O", 0.4848, 0.6432, 0.922], ["Al", 0.095, 0.2858, 0.7738], ["Al", 0.8536, 0.9495, 0.787], ["Al", 0.0212, 0.0335, 0.7276], ["O", 0.8156, 0.6243, 0.7982], ["O", 0.941, 0.2543, 0.6912], ["O", 0.7046, 0.8373, 0.6475], ["Al", 0.0661, 0.3485, 0.7161], ["O", 0.7671, 0.3638, 0.7465], ["Al", 0.4997, 0.3403, 0.9479], ["O", 0.2316, 0.46, 0.7006], ["O", 0.008, 0.0, 0.6453], ["O", 0.6378, 0.8098, 0.9584], ["O", 0.1655, 0.8005, 0.9588], ["Al", 0.7576, 0.7681, 0.7239], ["O", 0.7703, 0.6221, 0.738], ["O", 0.5456, 0.4094, 0.7886], ["O", 0.0454, 0.208, 0.7394], ["O", 0.4547, 0.4623, 0.6418], ["O", 0.2039, 0.8591, 0.784], ["O", 0.4473, 0.6217, 0.8137], ["La", 0.3356, 0.9867, 0.9264], ["La", 0.518, 0.0405, 0.8607], ["Al", 0.8546, 0.5319, 0.828], ["O", 0.5247, 0.0215, 0.9611], ["Al", 0.558, 0.7873, 0.6714], ["O", 0.0355, 0.6669, 0.8224], ["Al", 0.3114, 0.5221, 0.9323], ["O", 0.5046, 0.0607, 0.6417], ["O", 0.1283, 0.3061, 0.9612], ["Al", 0.3076, 0.1408, 0.7126], ["La", 0.2205, 0.6648, 0.7646], ["O", 0.1656, 0.0692, 0.9154], ["O", 0.1506, 0.4985, 0.9193], ["La", 0.1654, 0.6273, 0.6823], ["O", 0.7977, 0.6815, 0.9629], ["Al", 0.9021, 0.5403, 0.732], ["Al", 0.1794, 0.1868, 0.943], ["La", 0.1588, 0.6871, 0.8648], ["Al", 0.8334, 0.3099, 0.7777], ["O", 0.7153, 0.8696, 0.8114], ["Al", 0.5151, 0.3765, 0.6628], ["O", 0.2533, 0.1086, 0.8094], ["O", 0.1985, 0.0587, 0.7462], ["La", 0.9671, 0.8296, 0.9288], ["O", 0.6998, 0.9264, 0.9036], ["O", 0.3084, 0.2174, 0.8717], ["O", 0.2606, 0.9534, 0.8762], ["O", 0.8909, 0.8723, 0.6992], ["Al", 0.3331, 0.0009, 0.6561], ["O", 0.3391, 0.1972, 0.9613], ["Al", 0.6543, 0.1185, 0.666], ["La", 0.4392, 0.484, 0.718], ["O", 0.8572, 0.9181, 0.7495]]}, "definitions": "The barrier for holes is the channel's valence edge less the insulator's, and that for electrons is the insulator's conduction edge less the channel's. By our own rule, the glass's valence edge passes over one filled level for every 20 anions, which in oxides usually puts it 0.2 to 0.7 eV under the highest, and with nitrogen can put it further. Its conduction edge passes over up to as many empty levels that are spread over fewer than ten atoms.", "run_times": ["r²SCAN and HSE06 on the channel's crystal (4 atoms): 11 s on 16 vCPUs (Intel Xeon).", "melt, quench and vibrations of the glass with PET-MAD, 6 runs (115 atoms): 1,783 to 2,730 s each on 4 vCPUs (AMD EPYC).", "r²SCAN relaxation of the glass in the DFT code, 6 runs (115 atoms): 101 to 402 s each on 16 vCPUs (AMD EPYC, Intel Xeon).", "levels of the glass in the DFT code, once with HSE06 and twice with dielectric-dependent PBE0, 6 runs (115 atoms): 206 to 384 s each on 16 vCPUs (AMD EPYC, Intel Xeon).", "melt and quench of the insulator on the channel with PET-MAD, 10 runs (302 atoms): 1,534 to 2,166 s each on 16 vCPUs (AMD EPYC, Intel Xeon).", "r²SCAN relaxation of the stack in the DFT code, 10 runs (392 atoms): 335 to 728 s each on 16 vCPUs (AMD EPYC, Intel Xeon)."]}